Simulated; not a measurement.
{"formula": "SrLaAgTeSe2", "space_group": "Cmcm", "property": "relaxed structure and formation energy", "method": {"name": "r²SCAN+rVV10", "program": "dft", "known_error": "On compounds with a large volume per atom in our tests, it missed measured formation enthalpies by 0.06 eV per atom and volumes by 1.7% on average. Its competing phases and elements may have used any of our builds. Put on one zero, their energies agreed within 0.13 meV per atom in nine of ten, but about one magnetic run in fifty ended in another state."}, "notes": ["A learned potential took the relaxation's first steps, and DFT finished it. No distortion of lower symmetry was looked for, except any that an order of spins or orbitals brings, so the crystal may be unstable against one.", "The values with spin–orbit coupling rest on a further run, with no atom moved. All the others leave it out.", "The hull is built from a list of measured and predicted phases of these elements, in the same method. Most of those were relaxed by a learned potential and then loosely by DFT, which in a few left the potential's cell as it was.", "In our tests the cohesive energies of 22 transition metals missed by 0.4 eV per atom on average, and a compound carries its elements' errors in proportion.", "Our list of phases has no other structure of this formula, so none was compared.", "r²SCAN+rVV10 puts Cu's and Ag's filled d levels too high, so such a compound's gap is typically 0.6 to 1.1 eV too narrow, and can close.", "With spin–orbit coupling a gap in r²SCAN+rVV10 is usually too narrow, so it needn't be nearer the real one than the gap without."], "caution": "Some of these results are doubtful; see the notes after them.", "values": {"formation_energy_eV_per_atom": -1.674, "energy_above_hull_meV_per_atom": 76, "cohesive_energy_eV_per_atom": 4.55, "band_gap_eV": 1.64, "gap_is_direct": false, "least_direct_gap_eV": 1.67, "density_g_per_cm3": 5.75, "volume_Å3_per_atom": 29.85, "magnetic_order": "none", "formation_energy_with_spin_orbit_eV_per_atom": -1.672, "band_gap_with_spin_orbit_eV": 1.53, "least_direct_gap_with_spin_orbit_eV": 1.57, "dimensions_of_bonding": 3, "is_polar": false, "nearest_neighbours_Å": {"Ag–Se": 2.64, "Ag–Te": 2.78, "La–Se": 3.02, "Sr–Se": 3.23}, "neighbours": {"Ag": "2 Se at 2.64 Å, 2 Te at 2.78 Å, 2 Sr at 3.60 Å and 4 La at 3.63 Å [AgSe₂Te₂ tetrahedron, angles 102 to 113°]", "Sr": "4 Se at 3.23 Å and 2 Te at 3.30 Å [SrSe₄Te₂ trigonal prism]", "La": "4 Se at 3.02 Å, 2 Te at 3.26 Å and 4 Ag at 3.63 Å [LaSe₄Te₂ octahedron]", "Te": "2 Ag at 2.78 Å (102° apart), 2 La at 3.26 Å and 2 Sr at 3.30 Å", "Se": "1 Ag at 2.64 Å, 2 La at 3.02 Å and 2 Sr at 3.23 Å"}, "lowest_mixture_of_other_formulas": [{"formula": "SrLa2Se4", "space_group": "I-42d", "share_of_atoms": 0.583, "formation_energy_eV_per_atom": -2.382, "structure_is_from": "the Materials Project"}, {"formula": "Ag2Te", "space_group": "P2_1/c", "share_of_atoms": 0.25, "formation_energy_eV_per_atom": -0.081, "structure_is_from": "the Materials Project"}, {"formula": "SrTe", "space_group": "Fm-3m", "share_of_atoms": 0.167, "formation_energy_eV_per_atom": -2.04, "structure_is_from": "the Materials Project"}], "energy_above_that_mixture_meV_per_atom": 76}, "structure": {"cell": {"a": 4.311, "b": 14.296, "c": 11.625}, "sites": [["Ag", "4c", 0, 0.4795, 0.25], ["Sr", "4c", 0, 0.7777, 0.25], ["La", "4a", 0, 0, 0], ["Te", "4c", 0, 0.1026, 0.25], ["Se", "8f", 0, 0.3639, 0.0729]], "relaxed_in": "r²SCAN+rVV10", "before_relaxation": {"source": "a calculated one from the Open Quantum Materials Database", "space_group": "Cmcm", "cell": {"a": 4.322, "b": 14.528, "c": 11.615}, "sites": [["Ag", "4c", 0, 0.4807, 0.25], ["Sr", "4c", 0, 0.779, 0.25], ["La", "4a", 0, 0, 0], ["Te", "4c", 0, 0.104, 0.25], ["Se", "8f", 0, 0.3652, 0.0724]]}}, "notes_on_the_results": {"notes": ["In a separate calculation of its elastic constants at 0 K, a strain lowered the structure's energy, so it came out mechanically unstable. These values are for it undistorted.", "Through its 2 Te and 2 Se, Ag shares edges with 3 Sr and 4 La, and corners with 2 Ag (Ag–Te–Ag 102°) and 2 Sr. Through its 2 Te and 4 Se, Sr shares faces with 2 Sr, edges with 3 Ag and 2 La, and corners with 2 Ag and 8 La. Through its 2 Te and 4 Se, La shares edges with 4 Ag, 2 Sr and 2 La, and corners with 8 Sr and 2 La (La–Te–La 126°).", "The formation energy is relative to fcc Ag, fcc Sr (ferromagnetic in r²SCAN+rVV10, unlike the real metal; the moments lower that metal by about 8 meV per Sr atom), double hcp La, trigonal Te and trigonal Se.", "No moments survive from a start with parallel spins.", "The band gap is indirect, from Γ to the zone-boundary point k = (0, 1, 0). The least direct gap lies at the zone-boundary point k = (0, 1, 0). Here k is in the reciprocal axes of the conventional cell."]}, "run_times": {"relaxation_and_ground_state": ["The learned potential PET-MAD, first guess at the structure, which DFT may not use (12 atoms): 20 s on 4 vCPUs (AMD EPYC).", "r²SCAN+rVV10 single point, 3 runs (12 atoms): from 14 s (24 k-points) to 26 s (108 k-points) on 4 vCPUs (AMD EPYC), summing to 66 s.", "r²SCAN+rVV10 relaxation (12 atoms, 24 k-points, 6 steps): 29 s on 4 vCPUs (AMD EPYC).", "r²SCAN+rVV10 single point with band energies (12 atoms, 24 k-points, bands at 57 k-points): 11 s on 16 vCPUs (AMD EPYC).", "r²SCAN+rVV10 single point with band energies (12 atoms, 24 k-points, bands at 8 k-points): 15 s on 4 vCPUs (AMD EPYC).", "r²SCAN+rVV10+SOC single point with band energies, 2 runs (12 atoms, 24 k-points): 18 s (bands at 13 k-points) and 27 s (with a search for the band edges over many further k-points) on 16 vCPUs (AMD EPYC).", "Together these used 24 vCPU-minutes."]}}